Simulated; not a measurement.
{"formula": "PbSe", "space_group": "Fm-3m", "property": "an insulator's gap by self-consistent GW, the same whatever the starting functional", "method": {"name": "QSGW, starting from the crystal as relaxed in r²SCAN+rVV10", "program": "VASP 6.6.1; our DFT code", "as_run": ["QSGW, by VASP on top of our DFT code's G₀W₀, on the structure that r²SCAN+rVV10 relaxed in our DFT code, without spin–orbit coupling or phonons. Starting from HSE06, the levels and orbitals are iterated in both G and the screening."], "by_quantity": ["band gap, least direct gap: QSGW"], "in_general": "Quasiparticle self-consistent GW iterates the levels and orbitals until they reproduce themselves, so it doesn't depend on the starting functional. Its screening lacks the attraction between electrons and holes and is too weak, so its gaps were 0.55 eV wider than measured ones on average over 154 crystals (Großmann and colleagues, 2025). Spin–orbit coupling and phonons, which both narrow gaps, are left out. Our DFT code calculates the first step and VASP the further cycles. Our own scripts extrapolate the first step in plane waves and k-points, add the cycles' change, corrected for their coarse mesh, and interpolate onto denser bands."}, "notes": ["QSGW, by VASP on top of our DFT code's G₀W₀, on the structure that r²SCAN+rVV10 relaxed in our DFT code, without spin–orbit coupling or phonons. Starting from HSE06, the levels and orbitals are iterated in both G and the screening.", "Spin–orbit coupling on Pb can narrow the gap by tenths of an eV or more where its p or d states form a band edge, above all a degenerate one."], "values": {"band_gap_by_QSGW_in_eV": 1.0, "least_direct_gap_by_QSGW_in_eV": 1.0}, "structure": {"cell": {"a": 6.14}, "sites": [["Pb", "4a", 0, 0, 0], ["Se", "4b", 0.5, 0.5, 0.5]], "relaxed_in": "r²SCAN+rVV10", "starting_structure": "a measured one from the Crystallography Open Database"}, "notes_on_the_results": {"notes": ["Band gap by QSGW: 1.00 eV, direct, at L.", "Between the two edge states HSE06 gives a gap of 0.73 eV, one step of GW from it gives 0.91 and QSGW gives 1.00."], "on_the_method": {"caveats": ["The numerical error is about ±0.16 eV, its largest part from the first step's extrapolations."], "uncertainty_of_the_calculation": {"band gap": "0.16 eV"}}}, "run_times": {"this_calculation": ["Our DFT code, G₀W₀@HSE06 quasiparticle energies with their ground state, 2 runs (2 atoms, 146 bands, 100 eV screening cutoff): 42 s (128 k-points) and 2.3 min (7×7×7 k-mesh) on 4 vCPUs (Intel Xeon).", "Our DFT code, G₀W₀@r²SCAN quasiparticle energies with their ground state, 4 runs (2 atoms, 2×2×2 k-mesh): from 2 s (146 bands, 100 eV screening cutoff) to 3.2 min (1,951 bands, 600 eV screening cutoff) on 4 vCPUs (Intel Xeon), summing to 4.7 min.", "Our DFT code, r²SCAN+rVV10 single point with band energies, 2 runs (2 atoms, 7×7×7 k-mesh): 2 s (bands at 24 k-points) and 2 s (bands at 3 k-points) on 4 vCPUs (Intel Xeon)."]}}